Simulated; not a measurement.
{"formula": "Co2Zn2B", "space_group": "P4/mbm", "property": "electric field gradients and quadrupole couplings", "method": {"name": "r²SCAN", "program": "dft", "known_error": "In our tests on 74 crystals, none a known magnet or with a U, 83 quadrupole couplings lay typically 10% from the measured ones, but small ones can be far off, and in four salts with nearly degenerate d orbitals Fe's Mössbauer splittings were mostly 1.6 to 3 times too large."}, "notes": ["The gradients are for atoms at rest. Vzz is the tensor's principal value of largest size. A coupling is the size of eQVzz/h, for the isotope's tabulated quadrupole moment Q (Stone, IAEA, INDC(NDS)-0833, 2021).", "The gradients are those of the magnetic state, whose order, uneven filling of the orbitals or slight distortion can give a site a gradient or an asymmetry that the structure's symmetry forbids. Where it makes a site's atoms differ, the largest is given. An NQR line leaves out the hyperfine field of that order, which would split it.", "The remaining notes are on the crystal's structure and ground state.", "r²SCAN puts the magnetic metals Cr, Fe and Co too low in energy beside many of their compounds, so one that has been made can seem unstable, most of all where that element is among its competing phases.", "r²SCAN can give a metal moments that are too large, or that the real one lacks, and can choose the wrong order."], "caution": "Some of these results are doubtful; see the notes after them.", "values": {"sites": {"Co": {"Vzz_1e21_V_per_m2": -4.96, "asymmetry": 0.48, "isotope": "59Co", "quadrupole_coupling_size_MHz": 50.3, "highest_NQR_line_MHz": 10.5}, "Zn": {"Vzz_1e21_V_per_m2": 6.96, "asymmetry": 0.81, "isotope": "67Zn", "quadrupole_coupling_size_MHz": 20.5, "highest_NQR_line_MHz": 5.61}, "B": {"Vzz_1e21_V_per_m2": 2.25, "asymmetry": 0.0, "Vzz_axis": "along c", "isotope": "11B", "quadrupole_coupling_size_MHz": 2.21, "highest_NQR_line_MHz": 1.1}}}, "structure": {"cell": {"a": 5.226, "c": 4.035}, "sites": [["Co", "4g", 0.1537, 0.6537, 0], ["Zn", "4h", 0.3345, 0.8345, 0.5], ["B", "2a", 0, 0, 0]], "relaxed_in": "r²SCAN", "starting_structure": "a calculated one from the Alexandria database"}, "ground_state": {"method": "r²SCAN", "program": "dft", "energy_above_hull_meV_per_atom": 105, "magnetic_order": "antiferromagnetic"}, "notes_on_the_results": {"notes": ["By Löwdin's projections, B's p orbital along the axis of Vzz holds 0.86 electrons, and the two across it 1.04 each on average. These counts move charge from anions to cations, so they compare only between sites with like neighbours, and to about 0.03 electron. In our tests an imbalance of under 0.2 electron followed the gradient poorly.", "At Co and Zn, a coarser mesh of k-points may change the gradient by up to a quarter, or by 0.04 × 10²¹ V/m² where it is small.", "Where the asymmetry is near 1, Vzz's sign and axis say little."]}, "run_times": {"this_property": ["r²SCAN single point with electric field gradients, 2 runs (20 atoms, spin-polarised): 15 s (384 k-points) and 47 s (864 k-points) on 16 vCPUs.", "r²SCAN single point (20 atoms, 384 k-points, spin-polarised): 22 s on 16 vCPUs (AMD EPYC).", "Together these used 22 vCPU-minutes."]}}